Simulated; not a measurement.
{"formula": "Sc6OsTe2", "space_group": "P-62m", "property": "Bader charges", "method": {"name": "r²SCAN, with Bader's analysis of the density", "program": "our DFT code", "known_error": "In our tests on over 100 crystals, our DFT code's and VASP's mean charges of an element differed by 0.01 e in the median, and by about 0.3 e at most, in perchlorates, where our DFT code's match a calculation with all the electrons."}, "notes": ["A Bader charge is not an oxidation state: in a salt it's usually smaller, and in an alloy it also counts how the atoms share the space.", "Our own script averages the atoms' charges, and gives any maximum of the density on a bond between two like atoms of a non-metal or metalloid to those atoms.", "Electrons between the atoms, as in an electride, count as an atom's unless the density has a maximum there.", "The values leave out spin–orbit coupling."], "values": {"mean_charges_e": {"Sc": 1.29, "Os": -3.96, "Te": -1.89}, "mean_basin_volumes_Å3": {"Sc": 13.7, "Os": 41.3, "Te": 38.2}}, "structure": {"cell": {"a": 7.713, "c": 3.881}, "sites": [["Sc", "3f", 0.3832, 0, 0], ["Sc", "3g", 0.7619, 0, 0.5], ["Os", "1a", 0, 0, 0], ["Te", "2d", "1/3", "2/3", 0.5]], "relaxed_in": "r²SCAN", "starting_structure": "a measured one from the Crystallography Open Database"}, "ground_state": {"method": "r²SCAN", "program": "our DFT code", "energy_above_hull_meV_per_atom": 0, "magnetic_order": "none"}, "run_times": {"this_property": ["Our DFT code, r²SCAN single point with Bader charges (9 atoms, 637 k-points): 30 s on 4 vCPUs (AMD EPYC)."]}}